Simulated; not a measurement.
{"formula": "Pb4Cu(SO4)2(OH)6", "space_group": "P-1", "property": "band gap", "method": {"name": "HSE06, without phonons or spin–orbit coupling, but for the values that name the coupling", "program": "dft", "known_error": "In our tests on nine magnetic oxides of copper, HSE06's gap was always wider than the measured one, by 1.4 eV on average."}, "notes": ["The least direct gap is taken within one spin.", "HSE06's band edges were sought on its k-mesh, at points where the ground state's bands lie at or near their edges, and where its own levels pointed to a narrower gap. So a place that symmetry doesn't fix is usually taken from those bands, and is only rough.", "Excitations within a partly filled d shell can absorb light far below this gap.", "That is with the moments along c, and is only an estimate, since a magnet's band edges may be other states in the two methods.", "Coordinates of k are in the reciprocal axes of the conventional cell.", "The remaining notes are on the crystal's structure and ground state.", "r²SCAN can choose the wrong magnetic order, or give one to a crystal that really has none."], "caution": "The crystal's structure or ground state is in some doubt; see the notes after the results.", "structure": {"cell": {"a": 5.816, "b": 7.984, "c": 7.993, "alpha": 112.09, "beta": 97.54, "gamma": 100.16}, "sites": [["Pb", "2i", 0.3699, 0.2549, 0.4885], ["Pb", "2i", 0.4424, 0.7288, 0.9538], ["Cu", "1a", 0, 0, 0], ["H", "2i", 0.157, 0.3432, 0.1953], ["H", "2i", 0.1809, 0.5898, 0.551], ["H", "2i", 0.2178, 0.919, 0.7504], ["S", "2i", 0.0606, 0.7366, 0.2779], ["O", "2i", 0.0836, 0.8085, 0.483], ["O", "2i", 0.1692, 0.5757, 0.2165], ["O", "2i", 0.1906, 0.8847, 0.2301], ["O", "2i", 0.1968, 0.317, 0.8104], ["O", "2i", 0.2102, 0.2312, 0.1861], ["O", "2i", 0.2751, 0.9565, 0.8821], ["O", "2i", 0.3227, 0.564, 0.6041]], "relaxed_in": "r²SCAN", "starting_structure": "a measured one from the Crystallography Open Database"}, "values": {"band_gap_eV": 4.35, "gap_type": "between opposite spins", "valence_top_at": "near k = (−0.25, 0.33, 0.33)", "conduction_bottom_at": "near k = (0.24, −0.47, 0.07)", "least_direct_gap_eV": 4.43, "least_direct_gap_at": "Γ", "band_gap_with_spin_orbit_eV": 4.33, "sizes_of_the_largest_moments_within_atomic_spheres_μB": {"Cu": 0.76}}, "ground_state": {"method": "r²SCAN", "program": "dft", "energy_above_hull_meV_per_atom": 0, "band_gap_eV": 2.06, "band_gap_with_spin_orbit_eV": 2.04, "magnetic_order": "ferromagnetic", "kind_of_order_is_decided_in_this_method": false}, "notes_on_the_results": {"notes": ["The valence top is in the majority spin, and the conduction bottom in the other.", "The gap with spin–orbit coupling is HSE06's, less the 0.02 eV that the coupling takes from the gap in r²SCAN on this structure.", "The remaining notes are on the crystal's structure and ground state.", "The magnetic order is undecided, since the lowest states are too close to rank with confidence."]}, "run_times": {"this_property": ["HSE06 single point with band energies (27 atoms, 36 k-points, bands at 9 k-points, spin-polarised): 1.7 min on 16 vCPUs (AMD EPYC)."]}}